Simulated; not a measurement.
{"formula": "Ag2HgSiSe2S2", "space_group": "Fmm2", "property": "effective masses", "method": {"name": "r²SCAN without spin–orbit coupling or phonons, as the bare bands' conductivity masses, averaged over each edge's carriers at 300 K", "program": "The DFT code and BoltzTraP2 26.3.1"}, "notes": ["A carrier's mass is the harmonic mean over directions.", "The distance to the next band is the least at one k-point, among the states within 0.1 eV of the edge.", "Coordinates of k are in the reciprocal axes of the conventional cell.", "The remaining notes are on the crystal's structure and ground state.", "r²SCAN puts Cu's and Ag's filled d levels too high, so such a compound's gap is typically 0.6 to 1.1 eV too narrow, and can close."], "caution": "Some of these results are doubtful; see the notes after them.", "structure": {"cell": {"a": 8.013, "b": 8.198, "c": 11.757}, "sites": [["Ag", "8b", 0.25, 0.25, 0], ["Hg", "4a", 0, 0, 0.2456], ["Si", "4a", 0, 0, 0.7285], ["Se", "8c", 0, 0.2166, 0.8525], ["S", "8d", 0.2166, 0, 0.6229]], "relaxed_in": "r²SCAN", "starting_structure": "a calculated one from the Open Quantum Materials Database"}, "values": {"electron_mass_mₑ": 0.15, "electron_masses_by_direction_mₑ": {"along b": 0.1, "along a": 0.16, "along c": 0.21}, "electron_density_of_states_mass_mₑ": 0.14, "effective_density_of_conduction_states_at_300_K_per_cm3": 1.4e+18, "conduction_bottom_at": "Γ", "distance_to_the_next_conduction_band_eV": 2.21, "hole_mass_mₑ": 0.84, "hole_masses_by_direction_mₑ": {"along a": 0.4, "along b": 1.0, "along c": 9.8}, "hole_density_of_states_mass_mₑ": 1.4, "effective_density_of_valence_states_at_300_K_per_cm3": 4e+19, "valence_top_at": "zone-boundary point k = (1, 0, 0)", "distance_to_the_next_valence_band_eV": 0.46}, "ground_state": {"method": "r²SCAN", "program": "dft", "energy_above_hull_meV_per_atom": 41, "magnetic_order": "none"}, "notes_on_the_results": {"notes": ["The gap of these bands, 0.44 eV, is well under HSE06's with spin–orbit coupling, 1.06, so a light band's mass is probably too light."], "on_the_method": {"known_error": "These bands' gap is far from HSE06's, which our tests don't cover, and a light band's mass can then be off by a factor of two or more."}}, "run_times": {"this_property": ["r²SCAN single point with band energies (8 atoms, 128 k-points, bands at 48 k-points): 21 s on 4 vCPUs (AMD EPYC).", "r²SCAN single point with band energies, 5 runs (8 atoms, 128 k-points): from 10 s (bands at 250 k-points) to 17 s (bands at 320 k-points) on 16 vCPUs (AMD EPYC), summing to 67 s.", "BoltzTraP2, band interpolation and Boltzmann transport (8 atoms, 3 bands, 790 irreducible k-points): 23 s on 4 vCPUs (AMD EPYC).", "Together these used 21 vCPU-minutes."]}}